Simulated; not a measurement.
{"material": "amorphous La₀.₉Al₀.₁O₁.₅ on GaN", "family": "amorphous insulators on GaN and silicon carbide", "design": {"channel": "GaN", "host": "La", "guest": "Al", "share": 0.1, "nitrogen": 0}, "what": "one periodic stack of amorphous La₀.₉Al₀.₁O₁.₅ and GaN(0001), with two interfaces", "formula": "Al4Ga120La36H18N120O69", "method": "Quenched from the melt with the learned potential PET-MAD, and partly relaxed in r²SCAN with the channel's inner planes held. The barriers use this stack's line-up, HSE06 edges for the channel, and dielectric-dependent PBE0 edges for the vibrating glass. The channel is two mirrored halves, whose backs are capped with hydrogen and face each other across a gap.", "check_against_measurements": {"summary": "Barriers for holes were compared with 18 photoemission values from three groups, mostly of simple oxides on GaN. A change of insulator within one group's values was 0.63 eV off, against 1.03 eV for predicting no change, but among the metal oxides alone it was hardly better than predicting no change. Barriers for electrons failed the same check (1.6 eV off, no better than no change), and oxynitrides, the interface's own dipole and the other properties are unchecked.", "properties": {"barrier for holes": {"bar": "missed, with an error in a change of 0.63 eV, where 0.5 was allowed and predicting no change gives 1.03", "least_change_taken_as_resolved": "0.65 eV"}}, "failed": {"barrier for electrons": "an error in a change of 1.63 eV, against a bar of 0.50 and 1.60 for predicting no change"}}, "known_limit": "Against 12 measured cases on GaN and SiC, ten of this method's conduction edges were within about 0.8 eV, as often high as low. MgO's was about 3 eV too low, and that of an oxide of Al and Ti 1.5 eV too high. So a change in the barrier for electrons between insulators was no better than predicting none.", "caveats": ["By our own rule, a cell is partly crystallised if its cations' strongest Bragg peak is over half a perfect crystal's. Glassy ones have 0.15 to 0.4 of it, and some lie between.", "The hybrid's gaps of these glasses can miss those of real films by about 2 eV either way. Silica's is 9.9 eV against a measured 8.9 (Afanas'ev and Stesmans, 2000), and MgO's barriers on GaN are 2.3 eV for holes and 0.1 for electrons, against a measured 1.2 and 2.8 (Supardan and colleagues, 2019)."], "against_photoemission": "This very pair wasn't compared. In the check's La₂O₃ on GaN, the barrier for holes is 0.97 eV below one group's measured value. This design may miss by another amount.", "quench_ps": 13.8, "partly_crystallised": false, "strongest_bragg_peak_of_the_cations": 0.449, "barriers_ev": {"electrons": 2.451, "holes": -0.322}, "r2scan_gap_at_one_k_point_ev": 1.529, "largest_force_left_ev_angstrom": 0.114, "structure_from_learned_potential": {"lattice_angstrom": [[9.567, 5.524, 0.0], [-9.567, 5.524, 0.0], [0.0, 0.0, 48.372]], "sites_fractional": [["Ga", 0.0034, 0.5007, 0.5832], ["Ga", 0.1701, 0.83, 0.5845], ["Ga", 0.0026, 0.9993, 0.5713], ["Ga", 0.1745, 0.3309, 0.5805], ["Ga", 0.3366, 0.6638, 0.5801], ["Ga", 0.3403, 0.1649, 0.5729], ["Ga", 0.5063, 0.508, 0.5822], ["Ga", 0.6861, 0.8383, 0.5802], ["Ga", 0.5105, 0.9923, 0.5804], ["Ga", 0.6668, 0.3314, 0.5817], ["Ga", 0.8333, 0.6612, 0.5808], ["Ga", 0.8355, 0.1709, 0.5713], ["N", 0.1682, 0.6666, 0.568], ["N", 0.3393, 0.9955, 0.5686], ["N", 0.1723, 0.164, 0.565], ["N", 0.3356, 0.4968, 0.5668], ["N", 0.5095, 0.8271, 0.5665], ["N", 0.5027, 0.337, 0.5673], ["N", 0.6729, 0.6668, 0.5663], ["N", 0.8405, 0.007, 0.5641], ["N", 0.6668, 0.1665, 0.5658], ["N", 0.8357, 0.4952, 0.5676], ["N", 0.0043, 0.8321, 0.5677], ["N", 0.0072, 0.3354, 0.5676], ["Ga", 0.1668, 0.6663, 0.5273], ["Ga", 0.3333, 0.9964, 0.5263], ["Ga", 0.168, 0.1686, 0.5241], ["Ga", 0.3349, 0.5007, 0.5267], ["Ga", 0.5009, 0.8315, 0.5265], ["Ga", 0.5028, 0.337, 0.526], ["Ga", 0.6671, 0.6663, 0.5265], ["Ga", 0.8315, 0.9986, 0.5236], ["Ga", 0.6641, 0.167, 0.5252], ["Ga", 0.834, 0.4991, 0.5271], ["Ga", 0.0004, 0.8297, 0.526], ["Ga", 0.0035, 0.337, 0.5259], ["N", 0.0, 0.5, 0.5131], ["N", 0.1667, 0.8333, 0.5131], ["N", 0.0, 0.0, 0.5131], ["N", 0.1667, 0.3333, 0.5131], ["N", 0.3333, 0.6667, 0.5131], ["N", 0.3333, 0.1667, 0.5131], ["N", 0.5, 0.5, 0.5131], ["N", 0.6667, 0.8333, 0.5131], ["N", 0.5, 0.0, 0.5131], ["N", 0.6667, 0.3333, 0.5131], ["N", 0.8333, 0.6667, 0.5131], ["N", 0.8333, 0.1667, 0.5131], ["Ga", 0.0, 0.5, 0.4727], ["Ga", 0.1667, 0.8333, 0.4727], ["Ga", 0.0, 0.0, 0.4727], ["Ga", 0.1667, 0.3333, 0.4727], ["Ga", 0.3333, 0.6667, 0.4727], ["Ga", 0.3333, 0.1667, 0.4727], ["Ga", 0.5, 0.5, 0.4727], ["Ga", 0.6667, 0.8333, 0.4727], ["Ga", 0.5, 0.0, 0.4727], ["Ga", 0.6667, 0.3333, 0.4727], ["Ga", 0.8333, 0.6667, 0.4727], ["Ga", 0.8333, 0.1667, 0.4727], ["N", 0.1667, 0.6667, 0.4594], ["N", 0.3333, 1.0, 0.4594], ["N", 0.1667, 0.1667, 0.4594], ["N", 0.3333, 0.5, 0.4594], ["N", 0.5, 0.8333, 0.4594], ["N", 0.5, 0.3333, 0.4594], ["N", 0.6667, 0.6667, 0.4594], ["N", 0.8333, 1.0, 0.4594], ["N", 0.6667, 0.1667, 0.4594], ["N", 0.8333, 0.5, 0.4594], ["N", 0.0, 0.8333, 0.4594], ["N", 1.0, 0.3333, 0.4594], ["Ga", 0.1667, 0.6667, 0.419], ["Ga", 0.3333, 1.0, 0.419], ["Ga", 0.1667, 0.1667, 0.419], ["Ga", 0.3333, 0.5, 0.419], ["Ga", 0.5, 0.8333, 0.419], ["Ga", 0.5, 0.3333, 0.419], ["Ga", 0.6667, 0.6667, 0.419], ["Ga", 0.8333, 1.0, 0.419], ["Ga", 0.6667, 0.1667, 0.419], ["Ga", 0.8333, 0.5, 0.419], ["Ga", 0.0, 0.8333, 0.419], ["Ga", 1.0, 0.3333, 0.419], ["N", 0.0, 0.5, 0.4057], ["N", 0.1667, 0.8333, 0.4057], ["N", 0.0, 0.0, 0.4057], ["N", 0.1667, 0.3333, 0.4057], ["N", 0.3333, 0.6667, 0.4057], ["N", 0.3333, 0.1667, 0.4057], ["N", 0.5, 0.5, 0.4057], ["N", 0.6667, 0.8333, 0.4057], ["N", 0.5, 0.0, 0.4057], ["N", 0.6667, 0.3333, 0.4057], ["N", 0.8333, 0.6667, 0.4057], ["N", 0.8333, 0.1667, 0.4057], ["Ga", 0.0, 0.5, 0.3653], ["Ga", 0.1667, 0.8333, 0.3653], ["Ga", 0.0, 0.0, 0.3653], ["Ga", 0.1667, 0.3333, 0.3653], ["Ga", 0.3333, 0.6667, 0.3653], ["Ga", 0.3333, 0.1667, 0.3653], ["Ga", 0.5, 0.5, 0.3653], ["Ga", 0.6667, 0.8333, 0.3653], ["Ga", 0.5, 0.0, 0.3653], ["Ga", 0.6667, 0.3333, 0.3653], ["Ga", 0.8333, 0.6667, 0.3653], ["Ga", 0.8333, 0.1667, 0.3653], ["N", 0.1667, 0.6667, 0.352], ["N", 0.3333, 1.0, 0.352], ["N", 0.1667, 0.1667, 0.352], ["N", 0.3333, 0.5, 0.352], ["N", 0.5, 0.8333, 0.352], ["N", 0.5, 0.3333, 0.352], ["N", 0.6667, 0.6667, 0.352], ["N", 0.8333, 1.0, 0.352], ["N", 0.6667, 0.1667, 0.352], ["N", 0.8333, 0.5, 0.352], ["N", 0.0, 0.8333, 0.352], ["N", 1.0, 0.3333, 0.352], ["H", 0.3333, 1.0, 0.331], ["H", 0.1667, 0.1667, 0.331], ["H", 0.3333, 0.5, 0.331], ["H", 0.5, 0.8333, 0.331], ["H", 0.6667, 0.6667, 0.331], ["H", 0.6667, 0.1667, 0.331], ["H", 0.8333, 0.5, 0.331], ["H", 0.0, 0.8333, 0.331], ["H", 1.0, 0.3333, 0.331], ["Ga", 0.9984, 0.4997, 0.0072], ["Ga", 0.1588, 0.8293, 0.9986], ["Ga", 0.9978, 0.9979, 0.0001], ["Ga", 0.1679, 0.3332, 0.9985], ["Ga", 0.332, 0.6666, 0.9971], ["Ga", 0.3323, 0.1672, 0.9982], ["Ga", 0.4973, 0.5007, 0.0002], ["Ga", 0.6677, 0.8376, 0.0014], ["Ga", 0.4976, 0.9967, 0.0075], ["Ga", 0.6634, 0.3316, 0.0011], ["Ga", 0.8305, 0.6673, 0.0006], ["Ga", 0.8313, 0.1621, 0.002], ["N", 0.1667, 0.667, 0.0127], ["N", 0.3293, 0.9971, 0.0124], ["N", 0.1657, 0.166, 0.0124], ["N", 0.3308, 0.501, 0.0123], ["N", 0.4957, 0.8293, 0.0141], ["N", 0.4969, 0.3326, 0.0135], ["N", 0.664, 0.6675, 0.0134], ["N", 0.8345, 0.0003, 0.0152], ["N", 0.6651, 0.1655, 0.0137], ["N", 0.8313, 0.4997, 0.0141], ["N", 0.9971, 0.8312, 0.0137], ["N", 0.9997, 0.3326, 0.0133], ["Ga", 0.1692, 0.6689, 0.054], ["Ga", 0.3308, 0.0001, 0.0541], ["Ga", 0.1665, 0.1666, 0.0531], ["Ga", 0.333, 0.5002, 0.0531], ["Ga", 0.4995, 0.8307, 0.0546], ["Ga", 0.4986, 0.3332, 0.0537], ["Ga", 0.6662, 0.6665, 0.0538], ["Ga", 0.834, 0.9994, 0.0546], ["Ga", 0.668, 0.168, 0.0549], ["Ga", 0.832, 0.5006, 0.0549], ["Ga", 0.9995, 0.8333, 0.0538], ["Ga", 0.001, 0.3321, 0.0545], ["N", 0.0, 0.5, 0.0669], ["N", 0.1667, 0.8333, 0.0669], ["N", 0.0, 0.0, 0.0669], ["N", 0.1667, 0.3333, 0.0669], ["N", 0.3333, 0.6667, 0.0669], ["N", 0.3333, 0.1667, 0.0669], ["N", 0.5, 0.5, 0.0669], ["N", 0.6667, 0.8333, 0.0669], ["N", 0.5, 0.0, 0.0669], ["N", 0.6667, 0.3333, 0.0669], ["N", 0.8333, 0.6667, 0.0669], ["N", 0.8333, 0.1667, 0.0669], ["Ga", 0.0, 0.5, 0.1074], ["Ga", 0.1667, 0.8333, 0.1074], ["Ga", 0.0, 0.0, 0.1074], ["Ga", 0.1667, 0.3333, 0.1074], ["Ga", 0.3333, 0.6667, 0.1074], ["Ga", 0.3333, 0.1667, 0.1074], ["Ga", 0.5, 0.5, 0.1074], ["Ga", 0.6667, 0.8333, 0.1074], ["Ga", 0.5, 0.0, 0.1074], ["Ga", 0.6667, 0.3333, 0.1074], ["Ga", 0.8333, 0.6667, 0.1074], ["Ga", 0.8333, 0.1667, 0.1074], ["N", 0.1667, 0.6667, 0.1206], ["N", 0.3333, 1.0, 0.1206], ["N", 0.1667, 0.1667, 0.1206], ["N", 0.3333, 0.5, 0.1206], ["N", 0.5, 0.8333, 0.1206], ["N", 0.5, 0.3333, 0.1206], ["N", 0.6667, 0.6667, 0.1206], ["N", 0.8333, 1.0, 0.1206], ["N", 0.6667, 0.1667, 0.1206], ["N", 0.8333, 0.5, 0.1206], ["N", 0.0, 0.8333, 0.1206], ["N", 1.0, 0.3333, 0.1206], ["Ga", 0.1667, 0.6667, 0.1611], ["Ga", 0.3333, 1.0, 0.1611], ["Ga", 0.1667, 0.1667, 0.1611], ["Ga", 0.3333, 0.5, 0.1611], ["Ga", 0.5, 0.8333, 0.1611], ["Ga", 0.5, 0.3333, 0.1611], ["Ga", 0.6667, 0.6667, 0.1611], ["Ga", 0.8333, 1.0, 0.1611], ["Ga", 0.6667, 0.1667, 0.1611], ["Ga", 0.8333, 0.5, 0.1611], ["Ga", 0.0, 0.8333, 0.1611], ["Ga", 1.0, 0.3333, 0.1611], ["N", 0.0, 0.5, 0.1743], ["N", 0.1667, 0.8333, 0.1743], ["N", 0.0, 0.0, 0.1743], ["N", 0.1667, 0.3333, 0.1743], ["N", 0.3333, 0.6667, 0.1743], ["N", 0.3333, 0.1667, 0.1743], ["N", 0.5, 0.5, 0.1743], ["N", 0.6667, 0.8333, 0.1743], ["N", 0.5, 0.0, 0.1743], ["N", 0.6667, 0.3333, 0.1743], ["N", 0.8333, 0.6667, 0.1743], ["N", 0.8333, 0.1667, 0.1743], ["Ga", 0.0, 0.5, 0.2148], ["Ga", 0.1667, 0.8333, 0.2148], ["Ga", 0.0, 0.0, 0.2148], ["Ga", 0.1667, 0.3333, 0.2148], ["Ga", 0.3333, 0.6667, 0.2148], ["Ga", 0.3333, 0.1667, 0.2148], ["Ga", 0.5, 0.5, 0.2148], ["Ga", 0.6667, 0.8333, 0.2148], ["Ga", 0.5, 0.0, 0.2148], ["Ga", 0.6667, 0.3333, 0.2148], ["Ga", 0.8333, 0.6667, 0.2148], ["Ga", 0.8333, 0.1667, 0.2148], ["N", 0.1667, 0.6667, 0.228], ["N", 0.3333, 1.0, 0.228], ["N", 0.1667, 0.1667, 0.228], ["N", 0.3333, 0.5, 0.228], ["N", 0.5, 0.8333, 0.228], ["N", 0.5, 0.3333, 0.228], ["N", 0.6667, 0.6667, 0.228], ["N", 0.8333, 1.0, 0.228], ["N", 0.6667, 0.1667, 0.228], ["N", 0.8333, 0.5, 0.228], ["N", 0.0, 0.8333, 0.228], ["N", 1.0, 0.3333, 0.228], ["H", 0.3333, 1.0, 0.2491], ["H", 0.1667, 0.1667, 0.2491], ["H", 0.3333, 0.5, 0.2491], ["H", 0.5, 0.8333, 0.2491], ["H", 0.6667, 0.6667, 0.2491], ["H", 0.6667, 0.1667, 0.2491], ["H", 0.8333, 0.5, 0.2491], ["H", 0.0, 0.8333, 0.2491], ["H", 1.0, 0.3333, 0.2491], ["La", 0.2466, 0.4645, 0.715], ["O", 0.0234, 0.4594, 0.7983], ["O", 0.1827, 0.4354, 0.6666], ["La", 0.973, 0.878, 0.6405], ["O", 0.3865, 0.7896, 0.9041], ["O", 0.7754, 0.2247, 0.6612], ["O", 0.9824, 0.243, 0.7214], ["O", 0.3341, 0.1588, 0.9607], ["O", 0.6543, 0.5526, 0.7935], ["O", 0.4479, 0.0827, 0.8401], ["La", 0.0616, 0.7239, 0.857], ["La", 0.3912, 0.1698, 0.7061], ["O", 0.27, 0.6862, 0.7282], ["O", 0.2393, 0.1944, 0.8048], ["La", 0.5129, 0.984, 0.8771], ["O", 0.7261, 0.8522, 0.7156], ["Al", 0.3272, 0.9347, 0.8219], ["La", 0.5344, 0.1052, 0.6497], ["O", 0.3368, 0.661, 0.6178], ["O", 0.1602, 0.8306, 0.6222], ["O", 0.6404, 0.307, 0.6185], ["O", 0.5542, 0.9792, 0.6157], ["La", 0.2391, 0.6524, 0.7786], ["O", 0.1108, 0.7717, 0.9046], ["La", 0.1927, 0.6606, 0.6508], ["La", 0.97, 0.2565, 0.7712], ["O", 0.6294, 0.4485, 0.9159], ["O", 0.3876, 0.6139, 0.8074], ["O", 0.8984, 0.7455, 0.6782], ["La", 0.3439, 0.3207, 0.9266], ["O", 0.7712, 0.8763, 0.6149], ["O", 0.4506, 0.4537, 0.8457], ["La", 0.3298, 0.2109, 0.8523], ["O", 0.1375, 0.8201, 0.9613], ["O", 0.6032, 0.8441, 0.8602], ["La", 0.8544, 0.5302, 0.782], ["O", 0.4995, 0.5945, 0.7436], ["O", 0.6703, 0.3481, 0.964], ["La", 0.9542, 0.803, 0.9305], ["O", 0.7275, 0.205, 0.8043], ["Al", 0.8319, 0.9961, 0.947], ["O", 0.5681, 0.0945, 0.7162], ["La", 0.4024, 0.4271, 0.7857], ["O", 0.0703, 0.7228, 0.7667], ["La", 0.3475, 0.6057, 0.8553], ["La", 0.8892, 0.3383, 0.84], ["La", 0.6932, 0.6336, 0.8402], ["O", 0.9016, 0.8167, 0.8615], ["O", 0.6266, 0.9351, 0.7669], ["La", 0.1731, 0.5963, 0.9185], ["O", 0.1012, 0.1271, 0.863], ["O", 0.9907, 0.0694, 0.666], ["Al", 0.6564, 0.4892, 0.9507], ["O", 0.9644, 0.4036, 0.9336], ["O", 0.8069, 0.6399, 0.9625], ["La", 0.8044, 0.4845, 0.6481], ["O", 0.1564, 0.974, 0.7207], ["O", 0.1049, 0.5313, 0.869], ["O", 0.8121, 0.3385, 0.7534], ["O", 0.37, 0.3599, 0.7011], ["O", 0.9519, 0.1376, 0.9214], ["La", 0.5077, 0.844, 0.7146], ["La", 0.6478, 0.9598, 0.8151], ["La", 0.8058, 0.3077, 0.7062], ["O", 0.3416, 0.5141, 0.9064], ["La", 0.5795, 0.1347, 0.7664], ["O", 0.2009, 0.4172, 0.7625], ["O", 0.9774, 0.0145, 0.7663], ["O", 0.4913, 0.6361, 0.6793], ["O", 0.6714, 0.875, 0.9649], ["O", 0.9653, 0.9718, 0.9628], ["La", 0.5541, 0.7704, 0.6402], ["O", 0.1687, 0.2799, 0.6162], ["Al", 0.996, 0.2728, 0.9448], ["O", 0.3629, 0.1675, 0.6581], ["La", 0.8711, 0.026, 0.8793], ["O", 0.5627, 0.0626, 0.9249], ["O", 0.41, 0.2008, 0.7556], ["La", 0.9891, 0.2588, 0.646], ["O", 0.8455, 0.1555, 0.9645], ["La", 0.3305, 0.9785, 0.933], ["O", 0.9855, 0.5341, 0.6846], ["O", 0.3712, 0.9348, 0.7871], ["La", 0.3571, 0.374, 0.6502], ["La", 0.9573, 0.0181, 0.7123], ["O", 0.3523, 0.1441, 0.9008], ["O", 0.8173, 0.6411, 0.7391], ["La", 0.7253, 0.2858, 0.919], ["La", 0.0026, 0.0019, 0.8209], ["O", 0.7613, 0.8315, 0.8108], ["O", 0.3119, 0.7949, 0.8417], ["O", 0.5168, 0.5365, 0.6194], ["O", 0.7797, 0.8687, 0.9185], ["La", 0.6303, 0.5793, 0.7057], ["O", 0.1596, 0.3346, 0.9603], ["O", 0.1575, 0.9107, 0.8225], ["O", 0.4303, 0.8589, 0.6695], ["O", 0.7512, 0.1807, 0.8771], ["La", 0.5257, 0.7218, 0.9295], ["La", 0.0321, 0.7184, 0.7171], ["O", 0.8815, 0.1168, 0.8296], ["O", 0.5097, 0.5023, 0.9616], ["O", 0.8468, 0.6594, 0.618], ["O", 0.6489, 0.3855, 0.6877], ["La", 0.1974, 0.0074, 0.7699], ["La", 0.7165, 0.7704, 0.7642], ["O", 0.3405, 0.6858, 0.9599], ["O", 0.0003, 0.4798, 0.6211], ["O", 0.8526, 0.5428, 0.8352]]}, "structure_after_r2scan": {"lattice_angstrom": [[9.567, 5.524, 0.0], [-9.567, 5.524, 0.0], [0.0, 0.0, 48.372]], "sites_fractional": [["Ga", 0.0028, 0.5028, 0.5834], ["Ga", 0.1688, 0.8325, 0.5846], ["Ga", 0.9946, 0.9982, 0.5746], ["Ga", 0.1726, 0.3324, 0.5811], ["Ga", 0.3362, 0.6665, 0.5805], ["Ga", 0.3376, 0.1668, 0.5746], ["Ga", 0.5063, 0.5117, 0.5822], ["Ga", 0.6867, 0.8413, 0.5795], ["Ga", 0.5116, 0.9962, 0.5808], ["Ga", 0.6659, 0.3348, 0.5817], ["Ga", 0.8341, 0.6652, 0.5812], ["Ga", 0.8328, 0.1714, 0.5726], ["N", 0.1681, 0.669, 0.5679], ["N", 0.3398, 0.9986, 0.5687], ["N", 0.1676, 0.1624, 0.5659], ["N", 0.3341, 0.4988, 0.5669], ["N", 0.5095, 0.83, 0.5666], ["N", 0.5002, 0.3387, 0.5673], ["N", 0.6733, 0.6695, 0.566], ["N", 0.8385, 0.01, 0.5631], ["N", 0.6665, 0.1703, 0.5656], ["N", 0.8355, 0.4983, 0.5675], ["N", 0.0041, 0.8354, 0.5674], ["N", 0.0053, 0.3362, 0.5676], ["Ga", 0.1666, 0.6667, 0.5277], ["Ga", 0.3334, 0.9972, 0.527], ["Ga", 0.1667, 0.1673, 0.5253], ["Ga", 0.3345, 0.5008, 0.5271], ["Ga", 0.5009, 0.8319, 0.5269], ["Ga", 0.5019, 0.3366, 0.5265], ["Ga", 0.6674, 0.6664, 0.5266], ["Ga", 0.8324, 0.9996, 0.5237], ["Ga", 0.6646, 0.1674, 0.5256], ["Ga", 0.8341, 0.4998, 0.5275], ["Ga", 0.0006, 0.8314, 0.5267], ["Ga", 0.0028, 0.3366, 0.5265], ["N", 0.0, 0.5, 0.5131], ["N", 0.1667, 0.8333, 0.5131], ["N", 0.0, 0.0, 0.5131], ["N", 0.1667, 0.3333, 0.5131], ["N", 0.3333, 0.6667, 0.5131], ["N", 0.3333, 0.1667, 0.5131], ["N", 0.5, 0.5, 0.5131], ["N", 0.6667, 0.8333, 0.5131], ["N", 0.5, 0.0, 0.5131], ["N", 0.6667, 0.3333, 0.5131], ["N", 0.8333, 0.6667, 0.5131], ["N", 0.8333, 0.1667, 0.5131], ["Ga", 0.0, 0.5, 0.4727], ["Ga", 0.1667, 0.8333, 0.4727], ["Ga", 0.0, 0.0, 0.4727], ["Ga", 0.1667, 0.3333, 0.4727], ["Ga", 0.3333, 0.6667, 0.4727], ["Ga", 0.3333, 0.1667, 0.4727], ["Ga", 0.5, 0.5, 0.4727], ["Ga", 0.6667, 0.8333, 0.4727], ["Ga", 0.5, 0.0, 0.4727], ["Ga", 0.6667, 0.3333, 0.4727], ["Ga", 0.8333, 0.6667, 0.4727], ["Ga", 0.8333, 0.1667, 0.4727], ["N", 0.1667, 0.6667, 0.4594], ["N", 0.3333, 1.0, 0.4594], ["N", 0.1667, 0.1667, 0.4594], ["N", 0.3333, 0.5, 0.4594], ["N", 0.5, 0.8333, 0.4594], ["N", 0.5, 0.3333, 0.4594], ["N", 0.6667, 0.6667, 0.4594], ["N", 0.8333, 1.0, 0.4594], ["N", 0.6667, 0.1667, 0.4594], ["N", 0.8333, 0.5, 0.4594], ["N", 0.0, 0.8333, 0.4594], ["N", 1.0, 0.3333, 0.4594], ["Ga", 0.1667, 0.6667, 0.419], ["Ga", 0.3333, 1.0, 0.419], ["Ga", 0.1667, 0.1667, 0.419], ["Ga", 0.3333, 0.5, 0.419], ["Ga", 0.5, 0.8333, 0.419], ["Ga", 0.5, 0.3333, 0.419], ["Ga", 0.6667, 0.6667, 0.419], ["Ga", 0.8333, 1.0, 0.419], ["Ga", 0.6667, 0.1667, 0.419], ["Ga", 0.8333, 0.5, 0.419], ["Ga", 0.0, 0.8333, 0.419], ["Ga", 1.0, 0.3333, 0.419], ["N", 0.0, 0.5, 0.4057], ["N", 0.1667, 0.8333, 0.4057], ["N", 0.0, 0.0, 0.4057], ["N", 0.1667, 0.3333, 0.4057], ["N", 0.3333, 0.6667, 0.4057], ["N", 0.3333, 0.1667, 0.4057], ["N", 0.5, 0.5, 0.4057], ["N", 0.6667, 0.8333, 0.4057], ["N", 0.5, 0.0, 0.4057], ["N", 0.6667, 0.3333, 0.4057], ["N", 0.8333, 0.6667, 0.4057], ["N", 0.8333, 0.1667, 0.4057], ["Ga", 0.0, 0.5, 0.3653], ["Ga", 0.1667, 0.8333, 0.3653], ["Ga", 0.0, 0.0, 0.3653], ["Ga", 0.1667, 0.3333, 0.3653], ["Ga", 0.3333, 0.6667, 0.3653], ["Ga", 0.3333, 0.1667, 0.3653], ["Ga", 0.5, 0.5, 0.3653], ["Ga", 0.6667, 0.8333, 0.3653], ["Ga", 0.5, 0.0, 0.3653], ["Ga", 0.6667, 0.3333, 0.3653], ["Ga", 0.8333, 0.6667, 0.3653], ["Ga", 0.8333, 0.1667, 0.3653], ["N", 0.1667, 0.6667, 0.352], ["N", 0.3333, 1.0, 0.352], ["N", 0.1667, 0.1667, 0.352], ["N", 0.3333, 0.5, 0.352], ["N", 0.5, 0.8333, 0.352], ["N", 0.5, 0.3333, 0.352], ["N", 0.6667, 0.6667, 0.352], ["N", 0.8333, 1.0, 0.352], ["N", 0.6667, 0.1667, 0.352], ["N", 0.8333, 0.5, 0.352], ["N", 0.0, 0.8333, 0.352], ["N", 1.0, 0.3333, 0.352], ["H", 0.3333, 1.0, 0.331], ["H", 0.1667, 0.1667, 0.331], ["H", 0.3333, 0.5, 0.331], ["H", 0.5, 0.8333, 0.331], ["H", 0.6667, 0.6667, 0.331], ["H", 0.6667, 0.1667, 0.331], ["H", 0.8333, 0.5, 0.331], ["H", 0.0, 0.8333, 0.331], ["H", 1.0, 0.3333, 0.331], ["Ga", 0.9955, 0.4985, 0.0046], ["Ga", 0.1576, 0.8271, 0.9965], ["Ga", 0.9955, 0.9959, 0.9985], ["Ga", 0.1635, 0.331, 0.0006], ["Ga", 0.3292, 0.6638, 0.9973], ["Ga", 0.3295, 0.168, 0.9984], ["Ga", 0.4968, 0.5007, 0.9988], ["Ga", 0.6653, 0.8367, 0.0007], ["Ga", 0.4955, 0.9956, 0.0063], ["Ga", 0.6608, 0.3321, 0.9997], ["Ga", 0.8306, 0.6694, 0.0014], ["Ga", 0.8278, 0.1605, 0.0026], ["N", 0.1637, 0.6648, 0.0125], ["N", 0.3275, 0.9968, 0.012], ["N", 0.1614, 0.1633, 0.013], ["N", 0.3305, 0.4988, 0.0126], ["N", 0.4935, 0.8287, 0.0141], ["N", 0.496, 0.3336, 0.0132], ["N", 0.6613, 0.6672, 0.0135], ["N", 0.8328, 0.9987, 0.015], ["N", 0.6619, 0.166, 0.0135], ["N", 0.8295, 0.4983, 0.0137], ["N", 0.9989, 0.8328, 0.0134], ["N", 0.9955, 0.332, 0.0139], ["Ga", 0.168, 0.6682, 0.0532], ["Ga", 0.3304, 0.9997, 0.0533], ["Ga", 0.1654, 0.1655, 0.053], ["Ga", 0.3337, 0.5002, 0.0529], ["Ga", 0.4993, 0.831, 0.0542], ["Ga", 0.4987, 0.3336, 0.0531], ["Ga", 0.6653, 0.6664, 0.0535], ["Ga", 0.8341, 0.999, 0.0542], ["Ga", 0.667, 0.168, 0.0543], ["Ga", 0.8323, 0.5001, 0.0541], ["Ga", 0.0003, 0.834, 0.0532], ["Ga", 0.0004, 0.333, 0.0544], ["N", 0.0, 0.5, 0.0669], ["N", 0.1667, 0.8333, 0.0669], ["N", 0.0, 0.0, 0.0669], ["N", 0.1667, 0.3333, 0.0669], ["N", 0.3333, 0.6667, 0.0669], ["N", 0.3333, 0.1667, 0.0669], ["N", 0.5, 0.5, 0.0669], ["N", 0.6667, 0.8333, 0.0669], ["N", 0.5, 0.0, 0.0669], ["N", 0.6667, 0.3333, 0.0669], ["N", 0.8333, 0.6667, 0.0669], ["N", 0.8333, 0.1667, 0.0669], ["Ga", 0.0, 0.5, 0.1074], ["Ga", 0.1667, 0.8333, 0.1074], ["Ga", 0.0, 0.0, 0.1074], ["Ga", 0.1667, 0.3333, 0.1074], ["Ga", 0.3333, 0.6667, 0.1074], ["Ga", 0.3333, 0.1667, 0.1074], ["Ga", 0.5, 0.5, 0.1074], ["Ga", 0.6667, 0.8333, 0.1074], ["Ga", 0.5, 0.0, 0.1074], ["Ga", 0.6667, 0.3333, 0.1074], ["Ga", 0.8333, 0.6667, 0.1074], ["Ga", 0.8333, 0.1667, 0.1074], ["N", 0.1667, 0.6667, 0.1206], ["N", 0.3333, 1.0, 0.1206], ["N", 0.1667, 0.1667, 0.1206], ["N", 0.3333, 0.5, 0.1206], ["N", 0.5, 0.8333, 0.1206], ["N", 0.5, 0.3333, 0.1206], ["N", 0.6667, 0.6667, 0.1206], ["N", 0.8333, 1.0, 0.1206], ["N", 0.6667, 0.1667, 0.1206], ["N", 0.8333, 0.5, 0.1206], ["N", 0.0, 0.8333, 0.1206], ["N", 1.0, 0.3333, 0.1206], ["Ga", 0.1667, 0.6667, 0.1611], ["Ga", 0.3333, 1.0, 0.1611], ["Ga", 0.1667, 0.1667, 0.1611], ["Ga", 0.3333, 0.5, 0.1611], ["Ga", 0.5, 0.8333, 0.1611], ["Ga", 0.5, 0.3333, 0.1611], ["Ga", 0.6667, 0.6667, 0.1611], ["Ga", 0.8333, 1.0, 0.1611], ["Ga", 0.6667, 0.1667, 0.1611], ["Ga", 0.8333, 0.5, 0.1611], ["Ga", 0.0, 0.8333, 0.1611], ["Ga", 1.0, 0.3333, 0.1611], ["N", 0.0, 0.5, 0.1743], ["N", 0.1667, 0.8333, 0.1743], ["N", 0.0, 0.0, 0.1743], ["N", 0.1667, 0.3333, 0.1743], ["N", 0.3333, 0.6667, 0.1743], ["N", 0.3333, 0.1667, 0.1743], ["N", 0.5, 0.5, 0.1743], ["N", 0.6667, 0.8333, 0.1743], ["N", 0.5, 0.0, 0.1743], ["N", 0.6667, 0.3333, 0.1743], ["N", 0.8333, 0.6667, 0.1743], ["N", 0.8333, 0.1667, 0.1743], ["Ga", 0.0, 0.5, 0.2148], ["Ga", 0.1667, 0.8333, 0.2148], ["Ga", 0.0, 0.0, 0.2148], ["Ga", 0.1667, 0.3333, 0.2148], ["Ga", 0.3333, 0.6667, 0.2148], ["Ga", 0.3333, 0.1667, 0.2148], ["Ga", 0.5, 0.5, 0.2148], ["Ga", 0.6667, 0.8333, 0.2148], ["Ga", 0.5, 0.0, 0.2148], ["Ga", 0.6667, 0.3333, 0.2148], ["Ga", 0.8333, 0.6667, 0.2148], ["Ga", 0.8333, 0.1667, 0.2148], ["N", 0.1667, 0.6667, 0.228], ["N", 0.3333, 1.0, 0.228], ["N", 0.1667, 0.1667, 0.228], ["N", 0.3333, 0.5, 0.228], ["N", 0.5, 0.8333, 0.228], ["N", 0.5, 0.3333, 0.228], ["N", 0.6667, 0.6667, 0.228], ["N", 0.8333, 1.0, 0.228], ["N", 0.6667, 0.1667, 0.228], ["N", 0.8333, 0.5, 0.228], ["N", 0.0, 0.8333, 0.228], ["N", 1.0, 0.3333, 0.228], ["H", 0.3333, 1.0, 0.2491], ["H", 0.1667, 0.1667, 0.2491], ["H", 0.3333, 0.5, 0.2491], ["H", 0.5, 0.8333, 0.2491], ["H", 0.6667, 0.6667, 0.2491], ["H", 0.6667, 0.1667, 0.2491], ["H", 0.8333, 0.5, 0.2491], ["H", 0.0, 0.8333, 0.2491], ["H", 1.0, 0.3333, 0.2491], ["La", 0.251, 0.4841, 0.7153], ["O", 0.0219, 0.4805, 0.7992], ["O", 0.1949, 0.456, 0.666], ["La", 0.9775, 0.8874, 0.6417], ["O", 0.3809, 0.8155, 0.9081], ["O", 0.7781, 0.2407, 0.6614], ["O", 0.9881, 0.2633, 0.7202], ["O", 0.3213, 0.1683, 0.9614], ["O", 0.6511, 0.5737, 0.7928], ["O", 0.4249, 0.0969, 0.8446], ["La", 0.051, 0.7371, 0.8561], ["La", 0.3892, 0.1832, 0.7059], ["O", 0.2679, 0.7077, 0.7266], ["O", 0.2332, 0.2148, 0.804], ["La", 0.5095, 0.9962, 0.8768], ["O", 0.729, 0.8701, 0.7159], ["Al", 0.3182, 0.9548, 0.8235], ["La", 0.5379, 0.1169, 0.6502], ["O", 0.3428, 0.6758, 0.6177], ["O", 0.1627, 0.8392, 0.6219], ["O", 0.6383, 0.3154, 0.6182], ["O", 0.5709, 0.9954, 0.6152], ["La", 0.2425, 0.6762, 0.7783], ["O", 0.1054, 0.7965, 0.9034], ["La", 0.2001, 0.673, 0.652], ["La", 0.9747, 0.2782, 0.7717], ["O", 0.7122, 0.5169, 0.9155], ["O", 0.3958, 0.646, 0.8068], ["O", 0.8893, 0.7456, 0.6774], ["La", 0.3041, 0.3295, 0.9295], ["O", 0.789, 0.8906, 0.6124], ["O", 0.4407, 0.4725, 0.8442], ["La", 0.316, 0.2323, 0.8528], ["O", 0.1418, 0.8128, 0.9596], ["O", 0.5881, 0.8426, 0.8615], ["La", 0.8523, 0.5496, 0.7817], ["O", 0.4968, 0.6192, 0.7423], ["O", 0.6622, 0.351, 0.9625], ["La", 0.9143, 0.7787, 0.9246], ["O", 0.6968, 0.2254, 0.8071], ["Al", 0.8293, 0.0017, 0.9468], ["O", 0.5663, 0.1107, 0.715], ["La", 0.4007, 0.4468, 0.7864], ["O", 0.0732, 0.7443, 0.7664], ["La", 0.3405, 0.622, 0.8547], ["La", 0.8775, 0.3536, 0.8388], ["La", 0.6858, 0.6519, 0.84], ["O", 0.887, 0.8201, 0.8669], ["O", 0.6219, 0.9541, 0.7671], ["La", 0.1646, 0.6216, 0.9196], ["O", 0.0831, 0.1473, 0.8605], ["O", 0.9857, 0.0761, 0.6655], ["Al", 0.6638, 0.5008, 0.95], ["O", 0.9651, 0.423, 0.9405], ["O", 0.8054, 0.6487, 0.9645], ["La", 0.8082, 0.4947, 0.6486], ["O", 0.1547, 0.9864, 0.72], ["O", 0.091, 0.5496, 0.8716], ["O", 0.8132, 0.3531, 0.7542], ["O", 0.3717, 0.3766, 0.6998], ["O", 0.9483, 0.1539, 0.9218], ["La", 0.5099, 0.8601, 0.7141], ["La", 0.6359, 0.9732, 0.8145], ["La", 0.805, 0.322, 0.707], ["O", 0.3326, 0.5296, 0.906], ["La", 0.5765, 0.1553, 0.7665], ["O", 0.2035, 0.442, 0.7631], ["O", 0.9757, 0.0307, 0.7653], ["O", 0.4994, 0.6597, 0.6785], ["O", 0.6656, 0.88, 0.9648], ["O", 0.959, 0.9698, 0.9616], ["La", 0.5618, 0.7859, 0.6398], ["O", 0.1676, 0.2845, 0.6167], ["Al", 0.9849, 0.2805, 0.947], ["O", 0.3615, 0.1754, 0.6571], ["La", 0.8651, 0.0336, 0.8788], ["O", 0.5451, 0.1027, 0.9208], ["O", 0.405, 0.2156, 0.7548], ["La", 0.9944, 0.2758, 0.6484], ["O", 0.8354, 0.1551, 0.9652], ["La", 0.3078, 0.9992, 0.9298], ["O", 0.99, 0.5445, 0.6844], ["O", 0.3737, 0.9591, 0.7894], ["La", 0.3622, 0.3863, 0.6501], ["La", 0.9595, 0.0369, 0.7129], ["O", 0.3136, 0.1739, 0.9017], ["O", 0.8168, 0.6546, 0.7389], ["La", 0.7391, 0.3062, 0.9173], ["La", 0.9984, 0.0284, 0.818], ["O", 0.7575, 0.8535, 0.8118], ["O", 0.3076, 0.8134, 0.842], ["O", 0.5213, 0.5506, 0.6187], ["O", 0.7702, 0.8826, 0.9178], ["La", 0.6358, 0.5974, 0.7052], ["O", 0.1437, 0.3294, 0.9631], ["O", 0.1477, 0.9269, 0.8221], ["O", 0.4334, 0.8733, 0.6678], ["O", 0.7508, 0.1856, 0.8763], ["La", 0.5158, 0.7309, 0.9283], ["La", 0.0349, 0.7318, 0.7175], ["O", 0.8799, 0.1483, 0.8214], ["O", 0.5101, 0.5045, 0.9598], ["O", 0.852, 0.6686, 0.6178], ["O", 0.6472, 0.3993, 0.6865], ["La", 0.196, 0.0217, 0.7695], ["La", 0.7123, 0.7878, 0.7644], ["O", 0.3362, 0.6721, 0.9605], ["O", 0.0031, 0.4857, 0.6209], ["O", 0.8456, 0.5614, 0.8344]]}, "definitions": "The barrier for holes is the channel's valence edge less the insulator's, and that for electrons is the insulator's conduction edge less the channel's. By our own rule, the glass's valence edge passes over one filled level for every 20 anions, which in oxides usually puts it 0.2 to 0.7 eV under the highest, and with nitrogen can put it further. Its conduction edge passes over up to as many empty levels that are spread over fewer than ten atoms.", "run_times": ["r²SCAN and HSE06 on the channel's crystal (4 atoms): 11 s on 16 vCPUs (Intel Xeon).", "melt, quench and vibrations of the glass with PET-MAD, 6 runs (95 atoms): 807 to 944 s each on 4 vCPUs (Intel Xeon).", "r²SCAN relaxation of the glass in the DFT code, 6 runs (95 atoms): 131 to 1,472 s each on 16 vCPUs (AMD EPYC, Intel Xeon).", "levels of the glass in the DFT code, once with HSE06 and twice with dielectric-dependent PBE0, 6 runs (95 atoms): 270 to 1,296 s each on 16 vCPUs (AMD EPYC, Intel Xeon).", "melt and quench of the insulator on the channel with PET-MAD, 10 runs (277 atoms): 631 to 1,499 s each on 16 vCPUs (AMD EPYC, Intel Xeon).", "r²SCAN relaxation of the stack in the DFT code, 10 runs (367 atoms): 389 to 1,281 s each on 16 vCPUs (AMD EPYC, Intel Xeon)."]}